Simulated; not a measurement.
{"formula": "MgV2O4", "space_group": "I4_1/a", "property": "shifts of the vibrations at Γ with pressure", "method": {"name": "harmonic modes at Γ, from force constants by displacements in r²SCAN+U, in cells with 2% less and more volume, with the shape and atoms relaxed, in the same magnetic order", "program": "The DFT code, with our own scripts for the modes and their slopes", "known_error": "We haven't tested a magnet's slopes against measurement, but in 14 insulators without moments, half of 62 measured slopes, all under 10 cm⁻¹ per GPa, were met within 0.4."}, "notes": ["A Grüneisen parameter is −d ln ν/d ln V, and a slope is that times the frequency over the bulk modulus, both at zero pressure and 0 K.", "Polar modes are taken at their transverse frequencies.", "The magnetic order lowers the symmetry, and so splits some lines. Their means are given.", "In our tests, two codes' Grüneisen parameters differed by up to 0.15 for lines above 170 cm⁻¹, and mostly by up to 0.4 for those from 90 to 150, and none under 90 was compared.", "The remaining notes are on the crystal's structure and ground state.", "In our tests on oxides, the gap in r²SCAN with a U missed measured ones by 0.5 eV on average, and was about as often too wide as too narrow.", "r²SCAN+U can choose the wrong magnetic order, or give one to a crystal that really has none.", "With a U, an order of the d orbitals can distort a crystal far more than it really does."], "structure": {"origin_choice": 2, "cell": {"a": 5.991, "c": 8.342}, "sites": [["Mg", "4a", 0, 0.25, 0.125], ["V", "8d", 0, 0, 0.5], ["O", "16f", 0.0083, 0.0189, 0.7396]], "relaxed_in": "r²SCAN+U (U = 1 eV on V)", "starting_structure": "a measured one from the Crystallography Open Database"}, "values": {"highest_mode_slope_cm-1_per_GPa": 4.9, "highest_mode_gruneisen_parameter": 1.29, "least_gruneisen_parameter_of_modes_from_50_cm-1": -0.73, "modes": [{"frequency_cm-1": 182, "symmetry": "Eu", "allowed_in": "infrared", "gruneisen_parameter": -0.12, "slope_cm-1_per_GPa": -0.1, "kinetic_energy_and_motion": "V 83%, O 17%"}, {"frequency_cm-1": 199, "symmetry": "Bu", "allowed_in": "neither Raman nor infrared", "gruneisen_parameter": -0.12, "slope_cm-1_per_GPa": -0.1, "kinetic_energy_and_motion": "V 80%, O 20%"}, {"frequency_cm-1": 213, "symmetry": "Au", "allowed_in": "infrared", "gruneisen_parameter": -0.73, "slope_cm-1_per_GPa": -0.9, "kinetic_energy_and_motion": "V 53%, Mg 26%, O 21%"}, {"frequency_cm-1": 219, "symmetry": "Eu", "allowed_in": "infrared", "gruneisen_parameter": -0.53, "slope_cm-1_per_GPa": -0.7, "kinetic_energy_and_motion": "V 50%, Mg 28%, O 22%"}, {"frequency_cm-1": 258, "symmetry": "Bu", "allowed_in": "neither Raman nor infrared", "gruneisen_parameter": 0.83, "slope_cm-1_per_GPa": 1.2, "kinetic_energy_and_motion": "V 97%"}, {"frequency_cm-1": 273, "symmetry": "Au", "allowed_in": "infrared", "gruneisen_parameter": 0.75, "slope_cm-1_per_GPa": 1.2, "kinetic_energy_and_motion": "V 94%"}, {"frequency_cm-1": 301, "symmetry": "Eg", "allowed_in": "Raman", "gruneisen_parameter": 1.04, "slope_cm-1_per_GPa": 1.8, "kinetic_energy_and_motion": "Mg 72%, O 28%"}, {"frequency_cm-1": 305, "symmetry": "Bg", "allowed_in": "Raman", "gruneisen_parameter": 0.84, "slope_cm-1_per_GPa": 1.4, "kinetic_energy_and_motion": "Mg 76%, O 24%"}, {"frequency_cm-1": 359, "symmetry": "Ag", "allowed_in": "Raman", "gruneisen_parameter": 1.29, "slope_cm-1_per_GPa": 2.6, "kinetic_energy_and_motion": "O 100%; stretches V–O"}, {"frequency_cm-1": 363, "symmetry": "Eg", "allowed_in": "Raman", "gruneisen_parameter": 1.42, "slope_cm-1_per_GPa": 2.9, "kinetic_energy_and_motion": "O 96%; stretches V–O"}, {"frequency_cm-1": 396, "symmetry": "Au", "allowed_in": "infrared", "gruneisen_parameter": 1.75, "slope_cm-1_per_GPa": 3.9, "kinetic_energy_and_motion": "O 42%, V 37%, Mg 21%; stretches V–O"}, {"frequency_cm-1": 397, "symmetry": "Bu", "allowed_in": "neither Raman nor infrared", "gruneisen_parameter": 1.18, "slope_cm-1_per_GPa": 2.7, "kinetic_energy_and_motion": "O 61%, V 39%; stretches V–O"}, {"frequency_cm-1": 405, "symmetry": "Bg", "allowed_in": "Raman", "gruneisen_parameter": 1.17, "slope_cm-1_per_GPa": 2.7, "kinetic_energy_and_motion": "O 99%; stretches V–O"}, {"frequency_cm-1": 406, "symmetry": "Eu", "allowed_in": "infrared", "gruneisen_parameter": 1.66, "slope_cm-1_per_GPa": 3.8, "kinetic_energy_and_motion": "O 51%, V 27%, Mg 22%; stretches V–O"}, {"frequency_cm-1": 413, "symmetry": "Bu", "allowed_in": "neither Raman nor infrared", "gruneisen_parameter": 0.82, "slope_cm-1_per_GPa": 1.9, "kinetic_energy_and_motion": "V 73%, O 27%"}, {"frequency_cm-1": 414, "symmetry": "Ag", "allowed_in": "Raman", "gruneisen_parameter": 1.2, "slope_cm-1_per_GPa": 2.8, "kinetic_energy_and_motion": "O 100%; stretches V–O"}, {"frequency_cm-1": 420, "symmetry": "Eu", "allowed_in": "infrared", "gruneisen_parameter": 1.5, "slope_cm-1_per_GPa": 3.6, "kinetic_energy_and_motion": "V 40%, Mg 30%, O 29%"}, {"frequency_cm-1": 421, "symmetry": "Au", "allowed_in": "infrared", "gruneisen_parameter": 1.51, "slope_cm-1_per_GPa": 3.6, "kinetic_energy_and_motion": "V 40%, Mg 34%, O 26%"}, {"frequency_cm-1": 443, "symmetry": "Eu", "allowed_in": "infrared", "gruneisen_parameter": 1.51, "slope_cm-1_per_GPa": 3.8, "kinetic_energy_and_motion": "O 69%, V 30%; stretches V–O"}, {"frequency_cm-1": 472, "symmetry": "Bu", "allowed_in": "neither Raman nor infrared", "gruneisen_parameter": 1.11, "slope_cm-1_per_GPa": 3.0, "kinetic_energy_and_motion": "O 98%; stretches V–O"}, {"frequency_cm-1": 472, "symmetry": "Au", "allowed_in": "infrared", "gruneisen_parameter": 1.06, "slope_cm-1_per_GPa": 2.8, "kinetic_energy_and_motion": "O 96%; stretches V–O"}, {"frequency_cm-1": 520, "symmetry": "Eg", "allowed_in": "Raman", "gruneisen_parameter": 1.34, "slope_cm-1_per_GPa": 3.9, "kinetic_energy_and_motion": "O 83%, Mg 17%"}, {"frequency_cm-1": 529, "symmetry": "Bg", "allowed_in": "Raman", "gruneisen_parameter": 1.21, "slope_cm-1_per_GPa": 3.6, "kinetic_energy_and_motion": "O 85%"}, {"frequency_cm-1": 576, "symmetry": "Bg", "allowed_in": "Raman", "gruneisen_parameter": 1.61, "slope_cm-1_per_GPa": 5.2, "kinetic_energy_and_motion": "O 91%; stretches Mg–O and V–O"}, {"frequency_cm-1": 604, "symmetry": "Eg", "allowed_in": "Raman", "gruneisen_parameter": 1.56, "slope_cm-1_per_GPa": 5.3, "kinetic_energy_and_motion": "O 92%; stretches Mg–O and V–O"}, {"frequency_cm-1": 606, "symmetry": "Au", "allowed_in": "infrared", "gruneisen_parameter": 1.86, "slope_cm-1_per_GPa": 6.4, "kinetic_energy_and_motion": "O 76%, V 18%; stretches V–O and Mg–O"}, {"frequency_cm-1": 616, "symmetry": "Eu", "allowed_in": "infrared", "gruneisen_parameter": 1.8, "slope_cm-1_per_GPa": 6.3, "kinetic_energy_and_motion": "O 78%, V 17%; stretches V–O and Mg–O"}, {"frequency_cm-1": 622, "symmetry": "Bu", "allowed_in": "neither Raman nor infrared", "gruneisen_parameter": 1.54, "slope_cm-1_per_GPa": 5.4, "kinetic_energy_and_motion": "O 91%; stretches V–O"}, {"frequency_cm-1": 675, "symmetry": "Ag", "allowed_in": "Raman", "gruneisen_parameter": 1.29, "slope_cm-1_per_GPa": 4.9, "kinetic_energy_and_motion": "O 100%"}], "bulk_modulus_GPa": 177, "percent_change_of_axes_for_1_percent_of_volume": {"a": 0.34, "c": 0.32}}, "ground_state": {"method": "r²SCAN+U", "program": "dft", "energy_above_hull_meV_per_atom": 0, "magnetic_order": "antiferromagnetic"}, "notes_on_the_results": {"notes": ["A separate calculation of its harmonic spectrum, by frozen waves, found no imaginary mode at its own wavevectors.", "The remaining notes are on the crystal's structure and ground state.", "The crystal's relaxation began in space group Fd-3m with 14 atoms in the primitive cell, and didn't keep that symmetry."]}, "run_times": {"this_property": ["r²SCAN+U relaxation in a fixed cell, 5 runs (28 atoms, 150 k-points, spin-polarised): from 35 s (2 steps) to 67 s (5 steps) on 16 vCPUs, summing to 3.9 min.", "r²SCAN+U finite-difference Γ-point phonons with their ground state, 3 runs (28 atoms, 64 k-points, spin-polarised): 54 to 62 min each on 16 vCPUs (AMD EPYC), summing to 2.9 h.", "Together these used 47 vCPU-hours."]}}